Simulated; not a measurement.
{"formula": "C10H10V", "space_group": "P2_1/c", "property": "magnetic ground state among collinear orders", "method": {"name": "r²SCAN+rVV10", "program": "dft", "known_error": "On insulators without a U in our tests, it told rightly whether a magnet has a net moment or is an antiferromagnet in 124 of 135, missed measured ordered moments by 0.4 μB on average, and gave an order to 9 of 22 that really have none. Its competing phases and elements may have used any of our builds. Put on one zero, their energies agreed within 0.13 meV per atom in nine of ten, but about one magnetic run in fifty ended in another state."}, "notes": ["The moments are spins alone, and a site's is that within a sphere whose radius is about 0.4 of its atom's shortest bond.", "Without a U, the gap in r²SCAN+rVV10 of a compound with moments on an open d shell can be several times too narrow."], "caution": "Some of these results are doubtful; see the notes after them.", "structure": {"cell": {"a": 5.545, "b": 8.274, "c": 9.905, "beta": 120.5}, "sites": [["V", "2a", 0, 0, 0], ["C", "4e", 0.0682, 0.1956, 0.1758], ["C", "4e", 0.1094, 0.2365, 0.5572], ["C", "4e", 0.2749, 0.0744, 0.2544], ["C", "4e", 0.3422, 0.1844, 0.063], ["C", "4e", 0.4441, 0.0675, 0.1847], ["H", "4e", -0.018, 0.1436, 0.4749], ["H", "4e", 0.0917, 0.7297, 0.298], ["H", "4e", 0.2984, -0.0004, 0.3499], ["H", "4e", 0.4238, 0.207, 0.9863], ["H", "4e", 0.3834, 0.0147, 0.783]], "relaxed_in": "r²SCAN+rVV10", "starting_structure": "a measured one from the Crystallography Open Database"}, "values": {"magnetic_order": "antiferromagnetic", "kind_of_order_is_decided_in_this_method": true, "net_moment_μB_per_formula_unit": 0.0, "site_moments_μB": {"V": [2.09, -2.09]}, "list_of_orders": [{"order": "the ground state's order (spins opposed in all of the V–V pairs at 5.55 Å and all at 6.45 Å)", "energy_meV_per_magnetic_atom": -2.5}, {"order": "spins opposed in none of the V–V pairs at 5.55 Å and all at 6.45 Å", "energy_meV_per_magnetic_atom": -1.5}, {"order": "spins opposed in all of the V–V pairs at 5.55 Å and half at 6.45 Å", "energy_meV_per_magnetic_atom": -1.3}, {"order": "spins opposed in none of the V–V pairs at 5.55 Å and half at 6.45 Å", "energy_meV_per_magnetic_atom": -0.9}, {"order": "parallel spins", "energy_meV_per_magnetic_atom": 0}]}, "ground_state": {"method": "r²SCAN+rVV10", "program": "dft", "energy_above_hull_meV_per_atom": 197}, "notes_on_the_results": {"notes": ["By their coarse meshes of k-points, the list's energies can be several meV off.", "Its volume ends 6% smaller than in the measured structure from which it began. The calculation leaves out thermal and zero-point expansion.", "Spins are opposed in all of the V–V pairs at 5.55 Å and in all at 6.45 Å. The spins form alternating (1 0 −2) layers, 4.5 Å apart.", "This is the lowest state found from seven collinear starts. The list's distances and energies, per V, are from rougher runs with fewer k-points, on the structure relaxed from parallel spins. With the full k-points, and relaxed only where that promised a gain, this state lies 2.5 meV per V below parallel spins. Relaxing this order promised next to no gain, so its structure is the one to which the parallel start relaxed. The list leaves out further states, from −0.2 up."]}}